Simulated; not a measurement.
{"formula": "CaZn2(AsO4)2", "space_group": "P-1", "property": "orbital make-up of the electronic states", "method": {"name": "r²SCAN, with Löwdin's projections of the states", "program": "our DFT code", "known_error": "In our tests on 61 crystals, our DFT code and VASP agreed within 0.05 eV on a centre and 1 point on a share nine times in ten, but another choice of orbitals often changes a share by 10 to 60% of itself, and typically moves a centre by 0.1 eV, or by 0.3 for an early metal's d and 0.7 for a metal's p."}, "notes": ["Our DFT code projects the states on free atoms' orbitals, made orthogonal by Löwdin's method, and our own script averages over energy, so counts and shares are approximate.", "A shell's centre is the mean energy of the middle 80% of its filled states, over all its element's atoms, and its marks are the means around their 10% and 90% points. Its count includes its share of the bonds, so a formally empty shell has one too.", "What a shell has below the lowest energy that is counted, as in the 2s bands of N, O and F, is left out, so its count can be short.", "In our tests against measurement (in arXiv:1505.05245 and arXiv:2007.11150), r²SCAN put the d states of Zn and Cd 1.6 to 3.2 eV too high.", "Energies are from the valence-band top, and states are counted down to −12 eV, or −17 for Zn 3d and As 4s. A shell may have gaps between its marks, so its centre is a mean and needn't be a level. Weight in a distant band can pull a mark far out, and the centre too.", "The shares of the highest filled and the lowest empty state are means over any states that are degenerate with them. Those within 0.3 eV can differ, since a flatter band nearby can outweigh that state.", "The empty d shell of Ca is projected on for the shares, and not for the counts.", "The d shell of Ca is wide enough to take in part of the neighbours' states, so its weight in the filled states can be too high.", "The remaining notes are on the crystal's structure and ground state.", "The gap in r²SCAN is typically 20 to 30% too narrow, by our tests."], "caution": "Some of these results are doubtful; see the notes after them.", "structure": {"cell": {"a": 5.171, "b": 8.49, "c": 9.09, "alpha": 112.83, "beta": 101.92, "gamma": 95.42}, "sites": [["Ca", "2i", 0.2285, 0.2291, 0.0621], ["Zn", "2i", 0.1677, 0.4208, 0.7212], ["Zn", "2i", 0.3669, 0.1111, 0.4214], ["As", "2i", 0.1173, 0.7789, 0.6889], ["As", "2i", 0.313, 0.7061, 0.1679], ["O", "2i", 0.021, 0.4007, 0.2965], ["O", "2i", 0.0315, 0.9468, 0.8313], ["O", "2i", 0.0263, 0.3357, 0.8661], ["O", "2i", 0.0678, 0.2237, 0.4934], ["O", "2i", 0.3809, 0.7667, 0.025], ["O", "2i", 0.4353, 0.8747, 0.359], ["O", "2i", 0.4463, 0.5388, 0.1886], ["O", "2i", 0.4471, 0.7851, 0.697]], "relaxed_in": "r²SCAN", "starting_structure": "a guess, made by putting other elements into another crystal's structure, and relaxing or resizing it with learned potentials"}, "values": {"filled_shells": {"Zn 3d": {"electrons_per_atom": 9.9, "centre_eV": -3.93, "lower_mark_eV": -5.3, "upper_mark_eV": -1.7}, "As 4s": {"electrons_per_atom": 0.5, "centre_eV": -8.33, "lower_mark_eV": -8.6, "upper_mark_eV": -6.2}, "As 4p": {"electrons_per_atom": 1.2, "centre_eV": -4.49, "lower_mark_eV": -5.8, "upper_mark_eV": -2.2}, "O 2p": {"electrons_per_atom": 5.1, "centre_eV": -2.3, "lower_mark_eV": -5.9, "upper_mark_eV": -0.4}}, "shares_within_0.3_eV_of_the_valence_band_top_percent": {"O 2p": 91, "Zn 3d": 7, "Ca 3d": 1, "the rest": 1}, "shares_within_0.3_eV_of_the_conduction_band_bottom_percent": {"O 2p": 14, "As 4s": 13, "As 4p": 1, "the rest": 71}, "shares_of_the_highest_filled_state_percent": {"O 2p": 92, "Zn 3d": 6, "the rest": 1}, "shares_of_the_lowest_empty_state_percent": {"As 4s": 13, "O 2p": 12, "As 4p": 1, "the rest": 75}}, "ground_state": {"method": "r²SCAN", "program": "our DFT code", "energy_above_hull_meV_per_atom": 0, "magnetic_order": "none"}, "notes_on_the_results": {"notes": ["The rest of the states lies in shells that aren't named, such as most elements' outer s, or in no orbital, as between the atoms. At the conduction-band bottom it is so large that the named shells are a poor description. Most metals' empty p shells aren't projected on, so their neighbours' counts and shares take in part of that weight."]}, "run_times": {"this_property": ["Our DFT code, r²SCAN single point with density of states, 2 runs (26 atoms, 60 k-points, 616-point k-mesh for the density of states): 84 to 90 s each on 16 vCPUs (AMD EPYC).", "Of these, the runs added for the analysis of the shells (methods run: r²SCAN) used 24 vCPU-minutes.", "Of these, the runs added for the analysis of the band edges (methods run: r²SCAN) used 22 vCPU-minutes.", "A calculation may also rest on runs that weren't added for it."]}}